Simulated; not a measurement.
{"formula": "KLiWS4", "space_group": "P2_1/m", "property": "band gap", "method": {"name": "HSE06, without phonons or spin–orbit coupling, but for the values that name the coupling", "program": "dft", "known_error": "In our tests on 150 semiconductors to which it gave 1 to 4 eV, HSE06 missed the measured gap by 0.3 eV on average, and was up to about 1 eV too narrow in ionic ones."}, "notes": ["The change that spin–orbit coupling makes to the gap is from HSE06 made self-consistent with it.", "Coordinates of k are in the reciprocal axes of the conventional cell."], "values": {"band_gap_eV": 2.42, "gap_type": "indirect", "valence_top_at": "zone-boundary point k = (0.5, 0, −0.5)", "conduction_bottom_at": "Γ", "least_direct_gap_eV": 2.51, "least_direct_gap_at": "Γ", "band_gap_with_spin_orbit_eV": 2.42, "least_direct_gap_with_spin_orbit_eV": 2.51}, "structure": {"cell": {"a": 6.048, "b": 7.052, "c": 8.661, "beta": 106.62}, "sites": [["K", "2e", 0.2391, 0.25, 0.4115], ["Li", "2e", 0.2159, 0.25, 0.8704], ["W", "2e", 0.6912, 0.25, 0.806], ["S", "2e", 0.8716, 0.25, 0.6175], ["S", "2e", 0.9458, 0.25, 0.0422], ["S", "4f", 0.4647, 0.0026, 0.7797]], "relaxed_in": "r²SCAN+rVV10", "starting_structure": "a calculated one from the Alexandria database"}, "ground_state": {"method": "r²SCAN+rVV10", "program": "dft", "energy_above_hull_meV_per_atom": 65, "band_gap_eV": 1.82, "band_gap_with_spin_orbit_eV": 1.82, "magnetic_order": "none"}, "run_times": {"this_property": ["HSE06 single point with band energies, 2 runs (14 atoms): 11 s (24 k-points, bands at 3 k-points) and 11 s (12 k-points, bands at 1 k-point) on 16 vCPUs (Intel Xeon).", "HSE06+SOC single point with band energies (14 atoms, 12 k-points, bands at 1 k-point): 40 s on 16 vCPUs (Intel Xeon).", "Together these used 17 vCPU-minutes."]}}